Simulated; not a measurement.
{"formula": "NaTlIn2I8", "space_group": "I-4m2", "property": "electric field gradients and quadrupole couplings", "method": {"name": "r²SCAN+rVV10", "program": "dft", "known_error": "In our tests on 74 crystals, 83 quadrupole couplings of various elements lay typically 10% from the measured ones, and within 25% four times in five, though small ones can be far off."}, "notes": ["The gradients are for atoms at rest. Vzz is the tensor's principal value of largest size. A coupling is the size of eQVzz/h, for the isotope's tabulated quadrupole moment Q (Stone, IAEA, INDC(NDS)-0833, 2021). A site's number counts its element's sites in the structure's order.", "Spin–orbit coupling is left out, which can move the gradients at and beside Tl, In and I. In our tests it moved some heavy elements' by next to nothing, and Bi's in Bi₂Se₃ by over half.", "We haven't compared a gradient at Tl with measurement, so the known error doesn't cover it.", "The remaining notes are on the crystal's structure and ground state.", "Without spin–orbit coupling, the gap in r²SCAN+rVV10 of a halide of Tl or Pb is typically about 10% too narrow.", "With spin–orbit coupling a gap in r²SCAN+rVV10 is usually too narrow, so it needn't be nearer the real one than the gap without."], "values": {"sites": {"Na": {"Vzz_1e21_V_per_m2": -0.129, "asymmetry": 0.0, "isotope": "23Na", "quadrupole_coupling_size_MHz": 0.324, "highest_NQR_line_MHz": 0.162}, "Tl": {"Vzz_1e21_V_per_m2": 0.66, "asymmetry": 0.0}, "In1": {"Vzz_1e21_V_per_m2": -3.79, "asymmetry": 0.0, "isotope": "115In", "quadrupole_coupling_size_MHz": 70.7, "highest_NQR_line_MHz": 11.8}, "In2": {"Vzz_1e21_V_per_m2": -1.75, "asymmetry": 0.0, "isotope": "115In", "quadrupole_coupling_size_MHz": 32.7, "highest_NQR_line_MHz": 5.46}, "I1": {"Vzz_1e21_V_per_m2": 55.9, "asymmetry": 0.23, "Vzz_axis": "towards a neighbouring In", "isotope": "127I", "quadrupole_coupling_size_MHz": 929, "highest_NQR_line_MHz": 276}, "I2": {"Vzz_1e21_V_per_m2": 55.8, "asymmetry": 0.23, "Vzz_axis": "towards a neighbouring In", "isotope": "127I", "quadrupole_coupling_size_MHz": 927, "highest_NQR_line_MHz": 275}}}, "structure": {"cell": {"a": 10.947, "c": 9.338}, "sites": [["Na", "2a", 0, 0, 0], ["Tl", "2c", 0, 0.5, 0.25], ["In", "2b", 0, 0, 0.5], ["In", "2d", 0, 0.5, 0.75], ["I", "8i", 0.1903, 0, 0.6881], ["I", "8i", 0.3045, 0, 0.0685]], "relaxed_in": "r²SCAN+rVV10", "starting_structure": "a calculated one from the Alexandria database"}, "ground_state": {"method": "r²SCAN+rVV10", "program": "dft", "energy_above_hull_meV_per_atom": 68, "magnetic_order": "none"}, "notes_on_the_results": {"notes": ["By Löwdin's projections, I1's p orbital along the axis of Vzz holds 1.48 electrons, and the two across it 1.90 each on average; I2's p orbital along the axis of Vzz holds 1.52 electrons, and the two across it 1.89 each on average. These counts move charge from anions to cations, so they compare only between sites with like neighbours, and to about 0.03 electron. In our tests such counts followed large changes of a gradient, but not always those of about 10%."]}, "run_times": {"this_property": ["r²SCAN+rVV10 single point with electric field gradients (12 atoms, 4×4×4 k-mesh): 48 s on 4 vCPUs (Intel Xeon).", "r²SCAN+rVV10 single point (12 atoms, 4×4×4 k-mesh): 87 s on 4 vCPUs (Intel Xeon).", "Together these used 9.0 vCPU-minutes."]}}